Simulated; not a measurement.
{"formula": "RbCaGeBr5", "space_group": "C2/c", "property": "electric field gradients and quadrupole couplings", "method": {"name": "r²SCAN+rVV10", "program": "dft", "known_error": "In our tests on 74 crystals, 83 quadrupole couplings of various elements lay typically 10% from the measured ones, and within 25% four times in five, though small ones can be far off."}, "notes": ["The gradients are for atoms at rest. Vzz is the tensor's principal value of largest size. A coupling is the size of eQVzz/h, for the isotope's tabulated quadrupole moment Q (Stone, IAEA, INDC(NDS)-0833, 2021). A site's number counts its element's sites in the structure's order.", "The remaining notes are on the crystal's structure and ground state.", "The gap of a halide in r²SCAN+rVV10 is typically 25 to 35% too narrow, by our tests."], "structure": {"cell": {"a": 10.281, "b": 11.46, "c": 10.539, "beta": 114.44}, "sites": [["Rb", "4e", 0, 0.0873, 0.25], ["Ca", "4c", 0.25, 0.25, 0], ["Ge", "4e", 0, 0.4922, 0.25], ["Br", "4e", 0, 0.7891, 0.25], ["Br", "8f", 0.0264, 0.3401, 0.0839], ["Br", "8f", 0.2098, 0.0179, 0.0817]], "relaxed_in": "r²SCAN+rVV10", "starting_structure": "a calculated one from the Alexandria database"}, "values": {"sites": {"Rb": {"Vzz_1e21_V_per_m2": 3.05, "asymmetry": 0.26, "isotope": "87Rb", "quadrupole_coupling_size_MHz": 9.85, "highest_NQR_line_MHz": 4.98}, "Ca": {"Vzz_1e21_V_per_m2": 2.08, "asymmetry": 0.3, "isotope": "43Ca", "quadrupole_coupling_size_MHz": 2.05, "highest_NQR_line_MHz": 0.435}, "Ge": {"Vzz_1e21_V_per_m2": -2.71, "asymmetry": 0.33, "isotope": "73Ge", "quadrupole_coupling_size_MHz": 12.9, "highest_NQR_line_MHz": 2.12}, "Br1": {"Vzz_1e21_V_per_m2": 10.0, "asymmetry": 0.78, "Vzz_axis": "towards a neighbouring Ca", "isotope": "79Br", "quadrupole_coupling_size_MHz": 74.8, "highest_NQR_line_MHz": 41.1}, "Br2": {"Vzz_1e21_V_per_m2": 27.6, "asymmetry": 0.09, "Vzz_axis": "towards a neighbouring Ge", "isotope": "79Br", "quadrupole_coupling_size_MHz": 206, "highest_NQR_line_MHz": 103}, "Br3": {"Vzz_1e21_V_per_m2": 10.8, "asymmetry": 0.54, "Vzz_axis": "towards a neighbouring Ge", "isotope": "79Br", "quadrupole_coupling_size_MHz": 80.7, "highest_NQR_line_MHz": 42.2}}}, "ground_state": {"method": "r²SCAN+rVV10", "program": "dft", "energy_above_hull_meV_per_atom": 64, "magnetic_order": "none"}, "notes_on_the_results": {"notes": ["By Löwdin's projections, Br1's p orbital along the axis of Vzz holds 1.79 electrons, and the two across it 1.88 each on average; Br2's p orbital along the axis of Vzz holds 1.59 electrons, and the two across it 1.90 each on average; Br3's p orbital along the axis of Vzz holds 1.73 electrons, and the two across it 1.88 each on average. These counts move charge from anions to cations, so they compare only between sites with like neighbours, and to about 0.03 electron. In our tests such counts followed large changes of a gradient, but not always those of about 10%."]}, "run_times": {"this_property": ["r²SCAN+rVV10 single point with electric field gradients (16 atoms, 96 k-points): 17 s on 16 vCPUs (Intel Xeon).", "r²SCAN+rVV10 single point (16 atoms, 96 k-points): 23 s on 16 vCPUs (Intel Xeon).", "Together these used 11 vCPU-minutes."]}}